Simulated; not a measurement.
{"formula": "Sr2Al3", "space_group": "Fdd2", "property": "plasma frequency and Fermi velocity", "method": {"name": "r²SCAN", "program": "The DFT code and BoltzTraP2 26.3.1", "known_error": "In our tests on 28 metals, its plasma frequencies missed the measured ones by 13% in the median and were mostly too high, most of all in the magnets Fe and FeSn, at 1.7 and 2.6 times the measured."}, "notes": ["BoltzTraP2 interpolated the bands from 342 irreducible k-points. The sums over the Fermi surface are at 300 K, without spin–orbit coupling. The plasma frequency is Drude's, unscreened. All electrons are taken to have one mean free path λ, which isn't calculated. Correlations that make electrons heavier are left out."], "structure": {"cell": {"a": 10.467, "b": 16.585, "c": 6.443}, "sites": [["Sr", "16b", 0.0816, 0.2009, 0], ["Al", "8a", 0, 0, 0.2536], ["Al", "16b", 0.0802, 0.1256, 0.5028]], "relaxed_in": "r²SCAN", "starting_structure": "a calculated one from the Alexandria database"}, "values": {"plasma_frequency_eV": 2.61, "rms_fermi_velocity_1e5_m_per_s": 3.25, "resistivity_times_mean_free_path_1e-16_ohm_m2": 26.7, "lowest_plasma_frequency_eV": 1.93, "highest_plasma_frequency_eV": 3.54, "resistivity_times_mean_free_path_along_best_axis_1e-16_ohm_m2": 15.9, "resistivity_times_mean_free_path_along_worst_axis_1e-16_ohm_m2": 44.1}, "ground_state": {"method": "r²SCAN", "program": "dft", "energy_above_hull_meV_per_atom": 64, "magnetic_order": "none"}, "notes_on_the_results": {"notes": ["The plasma frequency is 3.54 eV along a, 2.06 along c and 1.93 along b, with a root mean square of 2.61. On their own k-mesh, these sums have 0.69 states per eV and atom at the Fermi level.", "The resistivity times λ is 15.9 × 10⁻¹⁶ Ω m² along a, 37.2 along b and 44.1 along c, with a harmonic mean of 26.7."]}, "run_times": {"this_property": ["r²SCAN single point with band energies, 5 runs (10 atoms, 189 k-points): from 9 s (bands at 56 k-points) to 24 s (bands at 320 k-points) on 16 vCPUs (AMD EPYC), summing to 86 s.", "BoltzTraP2, band interpolation and Boltzmann transport, 3 runs (10 atoms): from 3 s (5 bands, 56 irreducible k-points) to 5 s (6 bands, 342 irreducible k-points) on 4 vCPUs (AMD EPYC), summing to 12 s.", "Together these used 24 vCPU-minutes."]}}